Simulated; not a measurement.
{"formula": "HgGa4As4S", "space_group": "R3m", "property": "Raman spectrum", "method": {"name": "harmonic modes at Γ, from force constants, Born charges and Raman tensors by perturbation theory in r²SCAN, with Placzek's formula for a powder's areas at 532 nm and 300 K, off resonance", "program": "The DFT code, with our own scripts for the modes, their symmetries and their areas", "known_error": "In our tests on 40 insulators, half of 110 measured Raman lines were met within 1.4%, and nine in ten within 7%."}, "notes": ["Strongest means of largest area. Widths aren't calculated, and a narrow line may stand taller.", "Only a few kinds of bond are examined in naming a mode's motion, so it may also stretch others.", "Stability away from Γ wasn't calculated.", "The values leave out spin–orbit coupling."], "caution": "Some of these results are doubtful; see the notes after them.", "values": {"lines_allowed_by_symmetry": 18, "strongest_line_cm-1": null, "strongest_line_percent_of_area": null, "strongest_line_efficiency_1e-9_per_cm_per_sr": null, "total_efficiency_1e-9_per_cm_per_sr": null, "lines": [{"frequency_cm-1": 26, "symmetry": "E", "area_percent_of_strongest": null, "kinetic_energy_and_motion": "Hg 68%"}, {"frequency_cm-1": 42, "symmetry": "E", "area_percent_of_strongest": null, "kinetic_energy_and_motion": "As 50%, Ga 49%"}, {"frequency_cm-1": 53, "symmetry": "E", "area_percent_of_strongest": null, "kinetic_energy_and_motion": "Ga 50%, As 49%"}, {"frequency_cm-1": 62, "symmetry": "E", "area_percent_of_strongest": null, "kinetic_energy_and_motion": "Ga 51%, As 49%"}, {"frequency_cm-1": 86, "symmetry": "A1", "area_percent_of_strongest": null, "kinetic_energy_and_motion": "Hg 48%, As 31%, Ga 21%"}, {"frequency_cm-1": 106, "symmetry": "A1", "area_percent_of_strongest": null, "kinetic_energy_and_motion": "Ga 50%, As 41%"}, {"frequency_cm-1": 159, "symmetry": "A1", "area_percent_of_strongest": null, "kinetic_energy_and_motion": "Ga 47%, As 31%, Hg 17%"}, {"frequency_cm-1": 183, "symmetry": "E", "area_percent_of_strongest": null, "kinetic_energy_and_motion": "S 92%"}, {"frequency_cm-1": 195, "symmetry": "A1", "area_percent_of_strongest": null, "kinetic_energy_and_motion": "Ga 69%, As 23%"}, {"frequency_cm-1": 222, "symmetry": "A1", "area_percent_of_strongest": null, "kinetic_energy_and_motion": "As 88%"}, {"frequency_cm-1": 251, "symmetry": "A1", "area_percent_of_strongest": null, "kinetic_energy_and_motion": "As 51%, Ga 48%"}, {"frequency_cm-1": 255, "symmetry": "E", "area_percent_of_strongest": null, "kinetic_energy_and_motion": "As 51%, Ga 49%"}, {"frequency_cm-1": 257, "symmetry": "E", "area_percent_of_strongest": null, "kinetic_energy_and_motion": "As 50%, Ga 50%"}, {"frequency_cm-1": 260, "symmetry": "E", "area_percent_of_strongest": null, "kinetic_energy_and_motion": "Ga 50%, As 49%"}, {"frequency_cm-1": 262, "symmetry": "E", "area_percent_of_strongest": null, "kinetic_energy_and_motion": "Ga 51%, As 49%"}, {"frequency_cm-1": 266, "symmetry": "A1", "area_percent_of_strongest": null, "kinetic_energy_and_motion": "Ga 51%, As 47%"}, {"frequency_cm-1": 270, "symmetry": "A1", "area_percent_of_strongest": null, "kinetic_energy_and_motion": "Ga 51%, As 49%"}, {"frequency_cm-1": 356, "symmetry": "A1", "area_percent_of_strongest": null, "kinetic_energy_and_motion": "S 73%, Ga 25%; stretches Ga–S"}], "optical_modes_by_where_symmetry_allows_them": {"Raman and infrared": "9A1 + 9E"}, "mean_electronic_permittivity": 11.24}, "structure": {"cell": {"a": 4.024, "c": 49.834}, "sites": [["Hg", "3a", 0, 0, 0], ["Ga", "3a", 0, 0, 0.1982], ["Ga", "3a", 0, 0, 0.4004], ["Ga", "3a", 0, 0, 0.5968], ["Ga", "3a", 0, 0, 0.7993], ["As", "3a", 0, 0, 0.0511], ["As", "3a", 0, 0, 0.2475], ["As", "3a", 0, 0, 0.4497], ["As", "3a", 0, 0, 0.8486], ["S", "3a", 0, 0, 0.6426]], "relaxed_in": "r²SCAN", "starting_structure": "a calculated one, made by putting other elements into a structure from the Materials Project or the Crystallography Open Database and relaxing it with the learned potential PET-OMat"}, "ground_state": {"method": "r²SCAN", "program": "dft", "energy_above_hull_meV_per_atom": 13, "magnetic_order": "none"}, "notes_on_the_results": {"notes": ["In r²SCAN the least direct gap is only 0.68 eV, under our limit of 0.7 eV, below which a response of third order depends strongly on the gap, and may not be converged. So the lines' areas are unsettled, and nothing that rests on them counts as a value.", "Its lines under 50 cm⁻¹ aren't counted among the strongest, in the shares or in the efficiencies. They lie close to the laser's own line, and their areas go nearly as the inverse square of an unsure frequency. As calculated, and in percent of the strongest line above 50 cm⁻¹, those areas are 185 at 26 and under 1 at 42 cm⁻¹.", "By the unsettled areas, the line of largest area above 50 cm⁻¹, at 262 cm⁻¹ and of symmetry E, has an efficiency of 4569 × 10⁻⁹ per cm and steradian, and 37% of the area of all the transverse lines above 50 cm⁻¹. Together, they have 12487 × 10⁻⁹ per cm and steradian.", "With a least direct gap of only 0.68 eV in r²SCAN, the Raman strengths are rough, and in our test a gap of 1.2 eV gave ZnO the wrong strongest line. They grow fast as a gap narrows, so any error in the gap shows in them, and a laser of 2.33 eV that is near the real gap, or above it, gives other strengths, by resonance.", "Polar modes are given at their transverse frequencies, with only the Raman area that is scattered within about 15 cm⁻¹ of those. Their longitudinal and oblique waves scatter at other frequencies, up to 373 cm⁻¹, and are left out of the lines, the total and the shares.", "The remaining notes are on the crystal's structure and ground state.", "Without spin–orbit coupling, a narrow gap in r²SCAN of a compound of Sb, Te, Hg or Tl can be too wide as well as too narrow."]}, "run_times": {"this_property": ["r²SCAN DFPT Γ-point phonons, permittivity and Born charges with their ground state (10 atoms, 196 k-points, further k-points of its own for the field's response): 2.8 min on 16 vCPUs (AMD EPYC).", "r²SCAN DFPT Raman tensors and χ⁽²⁾ with their ground state (10 atoms, 49 k-points, 1,323-point k-mesh for the density and further k-points of its own for the field's response): 29 min on 16 vCPUs (AMD EPYC).", "Together these used 8.5 vCPU-hours."]}}